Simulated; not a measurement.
{"step": "SiH3CH3* → SiH2CH3* + H*", "face": "CoSi₂(110)", "about": "Part of a network of reactions for the thermal atomic layer deposition of CoSi2 on itself. The slab was cut from the crystal at rev-vdW-DF2's lattice (a = 5.349 Å), and is 7.6 Å thick, with its lowest 60% of atoms held and Co and Si outermost. In rev-vdW-DF2 its surface energy is 16% above that of the lowest face that was tried, (111), at chemical potentials midway between those of the film's equilibria with its two neighbouring solids. In rev-vdW-DF2's tests of this slab with Cl, CO and an adatom, a finer k-mesh than the energies' moved an energy of adsorption by up to 0.03 eV (1.8%), a wider cell (where the site was the same) by 0.02 eV (1.3%), and more held layers by 0.03 eV (1.8%), where the percentages are of those energies' mean size.", "method": "Plane-wave PAW DFT in our DFT code. rev-vdW-DF2 made the structures and vibrations, from starts that learned potentials proposed, and r²SCAN+rVV10, optB88-vdW and RPBE are single points on those structures. optB88-vdW is close kin to rev-vdW-DF2, so their agreement shows little, and RPBE has no dispersion, so it binds large fragments too weakly. A star marks what is adsorbed. Each fragment is alone in its cell on a clean face, where a film that grows is crowded and rough. Energies are electronic, with no zero-point energy unless they say so. The slab is Co30Si60, with its lowest 54 atoms held, in a cell of 1.21 nm² by 25 Å, with a dipole correction. Its k-mesh is 2×2 shifted for structures and 3×3 shifted for energies, which are extrapolated from a Gaussian smearing of 0.2 eV. Each energy had a search for lower electronic states. rev-vdW-DF2's also tested for a magnet, and the other methods have spin only where it found one. Wavenumbers are with the slab held still, so by the reduced mass the stretch of a bond to one of its atoms is too low, by up to about half where that atom is much the lighter. Reactants and products are each at their lowest found, and apart, from runs that aren't among those timed here. For a metal complex that any cycle doses, a whole silane, H2, O2, O3 and N2O, that is only among the forms in which it lands from the gas. Free molecules and solids were relaxed in rev-vdW-DF2 too, in cells and meshes of their own, and each method has one cutoff for them and the slab. Atoms count as bonded within 1.22 times the sum of their covalent radii plus 0.1 Å, and hollows of different stacking aren't told apart.", "search": "The learned potential PET-MAD began 18 scans and 40 guesses with the bonds half made, and refined the lowest, which it also tried at 24 other places. Another learned potential climbed from 32 copies of the lowest tops. DFT tried 2 of the lowest paths, and a lower one may exist. Moves between sites and conformers are taken to be faster than the step. One calculator jumped between all these structures, which is the likely cause of any warning on its trajectory's energy.", "known_errors": ["Against 15 barriers of small molecules on Ru, Rh, Ir and NiAl, derived from measurements (three are those of functionals that match molecular beams, one of them RPBE), the mean absolute error was 0.41 eV (46% of the mean size) in rev-vdW-DF2, 0.50 (55%) in r²SCAN+rVV10, 0.35 (39%) in optB88-vdW and 0.16 (18%) in RPBE. On average rev-vdW-DF2 put the 7 from the gas 0.56 eV (77%) too low, the 5 splittings on the surface 0.29 eV (31%) too low and the 3 recombinations 0.28 eV (22%) too high. In rev-vdW-DF2, 29 differences between them of over 0.2 eV (0.87 on average) were 58% off, and 86% had the right sign. So rev-vdW-DF2 missed our pass mark (0.2 eV and 25%, with differences under 50% off and 85% right in sign). RPBE met it. Trends between faces are barely tested. No measured case had a halogen, a precursor or a large ligand, or was on Mo or a silicide.", "A random 162 steps were searched again on PET-MAD alone, about three times as hard and from another seed. In rev-vdW-DF2 its top was over 0.1 eV lower (about 14% of a typical barrier) in 24, and that much higher in 11. Only 10 of the lower ones were converged saddles that lead to the products, and those were at most 0.5 eV lower.", "As a test of the program alone, VASP made r²SCAN+rVV10 single points on the same structures for 1099 steps of smaller fragments without spin. Its barriers differed from our DFT code's by a mean 0.004 eV (0.6% of their mean size), and by at most 0.03."], "outcome": "On the lowest proposed path DFT found no saddle, and its start relaxed straight to the products. The top is no stationary point: DFT relaxed it with its reacting coordinates held where PET-MAD's path was highest, and with springs on any other bond within the adsorbate that was about to part. Its distances from the slab were held too, as a first relaxation slid away from that point or was otherwise unsound.", "reaction_energy_eV": {"rev-vdW-DF2": -1.09, "r²SCAN+rVV10": -1.39, "optB88-vdW": -0.93, "RPBE": -0.89, "range": "0.50 eV, 47% of their mean size (0.46 eV without RPBE)", "signs": "agree"}, "in_rev-vdW-DF2": {"apart": {"SiH3CH3*": "no bond to the slab", "SiH2CH3*": "Si to 1 Co and 1 Si; H to 1 Co", "H*": "H to 1 Co and 1 Si"}, "along_the_path": {"top": {"eV_against_the_top_on_the_structures_mesh": 0.0, "parting_Si5–H6_Å": 1.49, "bonded": "no bond to the slab"}, "after": {"eV_against_the_top_on_the_structures_mesh": -0.68, "parting_Si5–H6_Å": 2.5, "bonded": "Si to 1 Co; H to 1 Co and 1 Si"}}, "at_the_top": {"bonds_to_the_slab_Å": "none, and the nearest contact is 2.14 Å", "own_bonds_Å": {"C1–H2": 1.1, "C1–H3": 1.1, "C1–H4": 1.11, "C1–Si5": 1.88, "Si5–H6": 1.49, "Si5–H7": 1.49, "Si5–H8": 1.48}, "bader_charge_e": -0.02, "bader_charges_e": {"C1": -0.71, "H2": 0.03, "H3": 0.02, "H4": -0.03, "Si5": 2.67, "H6": -0.67, "H7": -0.66, "H8": -0.67}, "work_function_eV": {"clean": 5.09, "with_it": 4.95}, "largest_move_of_a_slab_atom_Å": 0.03, "wavenumbers_cm-1": "78i 28 38 67 74 103 168 482 497 681 820 846 898 918 925 1214 1347 1389 2148 2158 2206 2796 2977 3030", "structure_Å": "C1 0.00 0.00 3.25; H2 -0.55 -0.80 3.77; H3 1.08 -0.14 3.43; H4 -0.18 -0.14 2.17; Si5 -0.59 1.70 3.79; H6 -2.02 1.91 3.40; H7 -0.48 1.83 5.28; H8 0.23 2.77 3.17"}}, "notes": ["SiH3CH3* is taken as it lands from the gas, with no full bond from its Si to the slab. A form with one may be much lower, and may be the one in which it lands on another face.", "Another path has a saddle in rev-vdW-DF2, at +0.37 eV from this top.", "In RPBE the reactant lies above the free molecule at this structure, so that method's rates here mean little."], "doubts": ["Some of these results are doubtful; see the notes after them."], "notes_on_the_results": {"doubts": ["On PET-MAD the molecule broke as it landed in 30 of 40 tries, so it probably also has a faster way to split than this one."]}, "run_times": ["a search for a fragment's poses with the learned potential PET-MAD (98 atoms): 558 s on 16 vCPUs (Intel Xeon).", "a search for a step's saddles with the learned potential PET-MAD (98 atoms): 1,961 s on 16 vCPUs (Intel Xeon).", "rev-vdW-DF2 search for a saddle and its ends in our DFT code, with the learned potential PET-MAD choosing the steps, 3 runs (98 atoms): 160 to 2,213 s each on 16 vCPUs (Intel Xeon).", "rev-vdW-DF2 relaxation of a slab in our DFT code (90 atoms): 25 s on 16 vCPUs (AMD EPYC).", "rev-vdW-DF2 single point on a slab in our DFT code, with a search for lower electronic states, 3 runs (90 to 98 atoms): 59 to 470 s each on 16 vCPUs (AMD EPYC, Intel Xeon).", "r²SCAN+rVV10 single point on a slab in our DFT code, with a search for lower electronic states, 2 runs (90 to 98 atoms): 132 to 226 s each on 16 vCPUs (AMD EPYC, Intel Xeon).", "optB88-vdW single point on a slab in our DFT code, with a search for lower electronic states, 2 runs (90 to 98 atoms): 61 to 154 s each on 16 vCPUs (AMD EPYC, Intel Xeon).", "RPBE single point on a slab in our DFT code, with a search for lower electronic states, 2 runs (90 to 98 atoms): 38 to 46 s each on 16 vCPUs (AMD EPYC).", "searches for saddles and their ends with a learned potential, and not DFT (98 atoms): 19 s on one shared H100.", "rev-vdW-DF2 relaxation of a held top in our DFT code, with the learned potential PET-MAD choosing the steps (98 atoms): 79 s on 16 vCPUs (Intel Xeon).", "rev-vdW-DF2 force constants of an adsorbate by finite differences in our DFT code, 2 runs (98 atoms): 420 to 444 s each on 16 vCPUs (Intel Xeon)."]}